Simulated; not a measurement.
{"formula": "Ga2SiSe", "space_group": "I-42d", "property": "band gap", "method": {"name": "HSE06, without phonons or spin–orbit coupling, but for the values that name the coupling", "program": "dft", "known_error": "In our tests on 150 semiconductors to which it gave 1 to 4 eV, HSE06 missed the measured gap by 0.3 eV on average, and was up to about 1 eV too narrow in ionic ones."}, "notes": ["In our tests on 16 gaps under 4 eV, HSE06 with the coupling was 0.2 eV narrower than measured on average, and it can be 1 eV narrower in an ionic crystal.", "Coordinates of k are in the reciprocal axes of the conventional cell."], "structure": {"cell": {"a": 5.679, "c": 11.481}, "sites": [["Ga", "8d", 0.2233, 0.25, 0.125], ["Si", "4a", 0, 0, 0], ["Se", "4b", 0, 0, 0.5]], "relaxed_in": "r²SCAN", "starting_structure": "a calculated one from the Alexandria database"}, "values": {"band_gap_eV": 1.75, "gap_type": "indirect", "valence_top_at": "Γ", "conduction_bottom_at": "zone-boundary point k = (0.5, 0.5, 0)", "least_direct_gap_eV": 1.85, "least_direct_gap_at": "Γ", "band_gap_with_spin_orbit_eV": 1.66}, "ground_state": {"method": "r²SCAN", "program": "dft", "energy_above_hull_meV_per_atom": 37, "band_gap_eV": 1.39, "magnetic_order": "none"}, "notes_on_the_results": {"notes": ["The gap with spin–orbit coupling is HSE06's, less the 0.09 eV that the coupling takes from the gap in r²SCAN on this structure."]}, "run_times": {"this_property": ["HSE06 single point with band energies (8 atoms, 75 k-points, bands at 2 k-points): 19 s on 16 vCPUs (AMD EPYC).", "r²SCAN+SOC single point with band energies (8 atoms, 75 k-points, with a search for the band edges over many further k-points): 17 s on 16 vCPUs (AMD EPYC).", "Together these used 9.6 vCPU-minutes.", "Of these, the runs added for a study of the band edges with spin–orbit coupling (methods run: r²SCAN+SOC) used 4.5 vCPU-minutes.", "A calculation may also rest on runs that weren't added for it."]}}